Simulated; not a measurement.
{"formula": "Zn2InTaN4", "space_group": "Pmn2_1", "property": "dielectric response", "method": {"name": "r²SCAN perturbation theory, at 0 K", "program": "dft", "known_error": "In our tests against measurements, in r²SCAN, electronic permittivities over 5, in transition metals' compounds, were typically 16% too high (12 crystals), and static ones under 20 in those compounds were 13% off (10, mostly measured at room temperature)."}, "notes": ["The indices and the reflectance, at normal incidence, hold well below the gap and above the vibrations, and the polarisability is by Clausius and Mossotti's relation. A single permittivity is a mean over directions, and the single index and the reflectance follow from the mean electronic permittivity. The principal indices are listed lowest first, and the birefringence is their spread.", "Tensors have x along a and y in the plane of a and b, and a Born tensor is that of the atom at its site's listed position, with a row for each direction of the field. An element's sites are numbered in the structure's order.", "The listed frequencies are harmonic, at Γ and transverse, with each degenerate set given once. Stability away from Γ wasn't calculated.", "The static permittivity is for a cell that keeps its shape, so it leaves out any part from a piezoelectric strain.", "The values leave out spin–orbit coupling.", "The remaining notes are on the crystal's structure and ground state.", "The gap in r²SCAN is typically 20 to 30% too narrow, by our tests."], "caution": "Some of these results are doubtful; see the notes after them.", "values": {"static_permittivity": 11.9, "electronic_permittivity": 6.15, "ionic_permittivity": 5.76, "refractive_index": 2.48, "principal_refractive_indices": [2.429, 2.483, 2.527], "birefringence": 0.098, "reflectance_below_the_gap": 0.181, "electronic_polarisability_Å3_per_formula_unit": 16.0, "static_permittivity_tensor": [[11.6, 0, 0], [0, 11.0, 0], [0, 0, 13.1]], "electronic_permittivity_tensor": [[6.17, 0, 0], [0, 5.9, 0], [0, 0, 6.38]], "born_charges_e": [{"site": "Zn", "mean": 2.13, "tensor": [[1.9, 0.03, 0.09], [-0.12, 2.31, 0.08], [-0.13, -0.19, 2.17]]}, {"site": "In", "mean": 3.08, "tensor": [[3.43, 0, 0], [0, 2.55, 0.04], [0, -0.4, 3.25]]}, {"site": "Ta", "mean": 3.59, "tensor": [[3.7, 0, 0], [0, 3.15, -0.17], [0, 0.28, 3.92]]}, {"site": "N1", "mean": -2.65, "tensor": [[-1.98, 0, 0], [0, -3.53, -0.58], [0, -0.8, -2.44]]}, {"site": "N2", "mean": -2.76, "tensor": [[-1.96, 0, 0], [0, -1.85, 0.18], [0, 0.04, -4.47]]}, {"site": "N3", "mean": -2.76, "tensor": [[-3.5, -0.9, 0.66], [-0.53, -2.47, 0.29], [0.54, 0.24, -2.3]]}], "infrared_active_frequencies_cm-1": [102, 112, 120, 130, 136, 146, 159, 159, 169, 171, 192, 199, 209, 220, 222, 229, 409, 433, 442, 454, 475, 478, 484, 509, 512, 527, 535, 550, 648, 648, 665, 672, 710, 811, 815], "permittivity_that_each_adds": [0.0, 0.01, 0.01, 0.0, 0.03, 0.12, 0.18, 0.13, 0.08, 0.17, 0.1, 0.2, 0.19, 0.24, 0.11, 0.01, 0.59, 0.73, 0.39, 0.31, 0.31, 0.0, 0.0, 0.03, 0.0, 0.04, 0.19, 0.0, 0.73, 0.14, 0.43, 0.1, 0.18, 0.0, 0.0], "other_optical_frequencies_cm-1": [87, 111, 137, 170, 198, 387, 454, 481, 513, 677], "highest_polar_longitudinal_frequency_cm-1": 815}, "structure": {"cell": {"a": 6.777, "b": 5.769, "c": 5.419}, "sites": [["Zn", "4b", 0.249, 0.1678, 0], ["In", "2a", 0, 0.3282, 0.4992], ["Ta", "2a", 0, 0.6768, 0.0015], ["N", "2a", 0, 0.3522, 0.8986], ["N", "2a", 0, 0.6815, 0.3596], ["N", "4b", 0.2342, 0.8355, 0.8777]], "relaxed_in": "r²SCAN", "starting_structure": "a calculated one from the Alexandria database"}, "ground_state": {"method": "r²SCAN", "program": "dft", "energy_above_hull_meV_per_atom": 0, "magnetic_order": "none"}, "notes_on_the_results": {"notes": ["The k-mesh may be coarse for the vibrations. It wasn't refined further, since a small error in their forces would change the static permittivity by under 4%.", "Of the 5.76 that the ions add to the mean permittivity, 0.73 comes from the vibration at 433 cm⁻¹ (kinetic energy 91% N), 0.73 from that at 648 cm⁻¹ (92% N) and 0.59 from that at 409 cm⁻¹ (91% N). The lowest vibration that adds 0.1 or more is at 146 cm⁻¹ (78% Zn and 15% Ta), and adds 0.12. The polar vibrations' mean frequency, weighted by what each adds and taken over inverse squares, is 300 cm⁻¹. That leaves out those under 146 cm⁻¹, which together add only 0.05.", "The lowest optical vibration's kinetic energy is 51% In and 41% Ta, and the highest one's 99% N."]}, "run_times": {"this_property": ["r²SCAN DFPT Γ-point phonons, permittivity and Born charges with their ground state (16 atoms, 72 k-points, further k-points of its own for the field's response): 72 s on 16 vCPUs (Intel Xeon)."]}}